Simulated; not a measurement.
{"subject": "A step of wet etching: the Ga–N bond of Ga(OH)₂(H₂O)–NH₂, attacked in water by HCl, with 3 further water molecules", "context": "The cluster is a free molecule that stands for one site of GaN, with no lattice to hold it. A metal starts with at most four neighbours here, fewer than it has in many solids, and so may react far more easily than its film. Its levels include its uptake of water, which is taken to be fast, so they aren't like for like with a nonmetal's. It can take up only the case's own few waters, which it shares with any second metal, so it may still have too few. The etchant is met in hydrochloric acid and the SC-2 clean. Clusters and etchants are crossed systematically, so this needn't be a workable etch, and one step's rate isn't a film's etch rate.", "cluster_smiles": "[OH][Ga:1]([OH])(<-[OH2])[NH2:2]", "etchant_smiles": "[ClH:3]", "numbered_atoms": "1 is the centre, 2 leaves it, and 3 or an atom like it attacks. Protons on N, O, S and halogens are free to move, so the names are of the starting forms.", "total_charge": 0, "method": {"search": "A learned potential (OrbMol-v2), with a correction for the solvent that we fitted to DFT, searched at random for the complexes, intermediates and saddles, with protons passing directly or by way of the other molecules. It kept only paths on which the named etchant breaks the named bond, though a water may bind the centre too, and which leave the cluster's other bonds whole. So an attack by another of the molecules, on another bond or on a capping group may be faster. Most of that search ran on a quicker network that we taught to copy the potential, which then refined the lowest. A second search tried more of the waters on each metal, and other ways of sharing them and their protons, at the minima and saddles of the likelier paths, and a third did so again at those that then seemed to decide the barrier. DFT converged those that seemed clearly lower, and ωB97M-V chose among them. B3LYP-D4 binds each of a metal's ligands about 10 kJ/mol more weakly than ωB97M-V. That, and its liking for H₃O⁺, were then allowed for in choosing those forms, the paths and the side wells. All structures are closed shells, so no path by way of radicals, or of the solid's own electrons and holes, was searched.", "structures_and_vibrations": "B3LYP-D4 in PySCF, in a C-PCM continuum of water with SMD's radii (but at least 2 Å for metals), then converged the lowest candidates, followed each saddle downhill to both its ends by relaxations in short steps, and gave the vibrations, by differences of its forces. Its basis is def2-SVP on H to F, and def2-TZVP on heavier atoms without the main groups' f functions, with diffuse functions on N, chalcogens and halogens. Every structure, vibration and energy here is from DFT or beyond. ", "energies": "Final energies are single points by PySCF, in the def2-TZVPD basis with density fitting, in SMD's continuum of water at 25 °C, with SMD18's radii for Br and I and at least 2 Å for each metal. Elements past Kr have def2's scalar-relativistic core potentials, and there is no other relativity, no spin–orbit coupling and no counterpoise correction. The second continuum is C-PCM, with 1.2 times the van der Waals radii (1.32 Å for H, and at least 2.4 Å for metals) and no surface tensions. The values in a vacuum are on the same structures. There most ions with two or more negative charges don't bind their last electrons, which only the basis holds in. CCSD(T) is a composite estimate of its basis limit in a vacuum, with ωB97M-V's solvation energy added: Hartree–Fock in quadruple zeta, MP2's correlation extrapolated from triple and quadruple zeta (both by PySCF), and Psi4's DLPNO-CCSD(T) less its local MP2 in triple zeta, with its normal cut-offs, but for a tight one on pairs and looser ones on triples. The bases are jun-cc-pV(n+d)Z for H, B to F and Al to Cl, cc-pwCVnZ for the d block, and aug-cc-pwCVnZ less its highest diffuse shell for the heavier p block, with core potentials from Cu on. The d block's outer cores and the heavier p block's d shells are correlated, and other cores are frozen. On 14 small reactions of ours, the local approximation was 0.014 eV (0.6% of their mean size) from canonical CCSD(T) on average, and at most 0.04 eV (3%), and bound every complex a little too weakly.", "charges_and_bond_orders": "Charges, Wiberg's bond orders (both in intrinsic atomic orbitals) and frontier levels are ωB97M-V's in SMD. Atoms are numbered by their lines in that point's own structure, and angles are in degrees.", "free_energies": "A free energy adds to each method's energy the zero-point and thermal terms of a rigid rotor and harmonic oscillator, with Grimme's free-rotor entropy for soft modes, at 1 mol/L. Each state is the lowest arrangement that was found for it, with no symmetry number or entropy of conformers, so values are for one bond. Changes of conformer and of hydrogen bonds, the moves of protons away from an intermediate's centre or within the reactants' and products' complexes, and a metal's uptake of water are all taken to be fast.", "barriers_and_rates": "The barrier is the largest rise in free energy along the path, from the separate reactants, their complex, or any intermediate that is reached before that rise's top. B3LYP-D4, with estimated thermal terms, judges which minima off the path are so reached. But where such a minimum seemed deep enough to raise the barrier, and its way in lay within about 30 kJ/mol of that top, ωB97M-V at 25 °C settles it for all methods. Every method's barrier is along the path that is lowest by ωB97M-V, which needn't be its own lowest. Rates are Eyring's, with no tunnelling or recrossing. The continuum is that of pure water at 25 °C at every temperature, which is a rough stand-in for a hot or concentrated bath, and its own entropy is counted in the energy. Bringing molecules together costs a gas's entropy here, so a barrier from the separate reactants probably grows too fast with temperature, by roughly 15 kJ/mol in 100 K, and these rates give no reliable activation energy."}, "known_errors": "These calculations missed their check against measurements, in every method. On 31 measured rates of molecules in water, ωB97M-V's barriers are 13 kJ/mol (17%) off on average, which is over a hundredfold in rate. It orders 49 of 53 clearly different pairs of molecules' rates rightly, but its differences are about as far off as the measured ones are large. Against 19 etch rates of Si, Ge and their compounds, each taken as one site's barrier, it's 27 kJ/mol (30%) off, and orders only 16 of 21 clear pairs rightly, so it doesn't predict selectivities. Its 22 activation energies are 30 kJ/mol (51%) too low on average. No molecule tested an oxidation, fluoride's attack on Si, or any bond of Si or Ge but Si–O, and nothing tested HfO₂, ZrO₂, a low-k film or any III–V compound but AlN. For metals, ωB97M-V's barriers are 15 kJ/mol (29%) too low on average for eight exchanges on dissolved Al and Ga. Against nine etch rates of metals' oxides they are 44 (54%) too low, and order only 8 of 14 clear pairs rightly. In our own tests, three new searches in place of the one, with an earlier and less thorough way of following them up, moved 102 barriers by 4 kJ/mol (6%) on average, 13 of them by over 10, and by at most 26. Converging and vibrating the structures again in a triple-zeta basis on every atom moved 21 smaller cases' barriers by 1.2 kJ/mol (1.4%) on average, and by at most 4. The forces leave out the grid's response. Adding it, on a finer grid, moved 34 structures' free energies by 0.3 kJ/mol on average (0.4% of a typical barrier), and by at most 3.", "separate_reactants": {"about": "The zero of every level is the cluster alone at 1 mol/L, and the etchant together with its waters at 1 mol/L, each in the continuum. That leaves out the coming together of Cl⁻ and H₃O⁺ from a dilute bath, whose free energy is +22 kJ/mol by ωB97M-V at 1 mol/L, from three waters round each. The cluster's form has NH₃(Ga) and OH(Ga) in place of the named form's NH₂(Ga) and OH₂(Ga), since none was found that is clearly lower by ωB97M-V. Its metal has taken up no more water there, so the other levels include any that it then binds.", "cluster": {"centre": "Ga2", "centre's_charge": 1.38, "centre's_neighbours": [{"atoms": "Ga2–N1", "group": "NH₃, which leaves", "length_ang": 2.02, "bond_order": 0.44, "charge": -0.79, "hydrogen_bonds_accepted": 0}, {"atoms": "Ga2–O3", "group": "OH", "length_ang": 1.849, "bond_order": 0.68, "charge": -0.95, "hydrogen_bonds_accepted": 0, "angle_from_the_leaving_atom": 108}, {"atoms": "Ga2–O4", "group": "OH", "length_ang": 1.847, "bond_order": 0.69, "charge": -0.95, "hydrogen_bonds_accepted": 0, "angle_from_the_leaving_atom": 100}, {"atoms": "Ga2–O5", "group": "OH", "length_ang": 1.847, "bond_order": 0.68, "charge": -0.95, "hydrogen_bonds_accepted": 0, "angle_from_the_leaving_atom": 107}], "highest_filled_eV": -10.715, "lowest_empty_eV": 0.479}, "etchant_with_its_waters": {"molecules": "Cl⁻ + H₃O⁺ + 2 H₂O", "highest_filled_eV": -9.665}}, "mechanism": "binding first: the metal takes a new group, beside its waters or in place of one, and the bond breaks afterwards", "lowest_path_found": [{"point": "the reactants' complex", "molecules": "GaH₇NO₃⁺ + Cl⁻ + 3 H₂O", "free_energy_at_25_C_kJ_per_mol": {"ωB97M-V": -18.8, "PBE0-D3(BJ)": -22.5, "r²SCAN-D4": -18.9, "LC-ωPBE-D3(BJ)": -16.9, "ωB97M-V in C-PCM": -25.0}, "energy_without_thermal_terms_by_ωB97M-V_kJ_per_mol": -81.5, "centre": "Ga2", "centre's_charge": 1.41, "centre's_neighbours": [{"atoms": "Ga2–N5", "group": "NH₃, which leaves", "length_ang": 1.979, "bond_order": 0.51, "charge": -0.79, "hydrogen_bonds_accepted": 0}, {"atoms": "Ga2–O1", "group": "OH", "length_ang": 1.838, "bond_order": 0.68, "charge": -0.89, "hydrogen_bonds_accepted": 1, "angle_from_the_leaving_atom": 105}, {"atoms": "Ga2–O3", "group": "OH", "length_ang": 1.824, "bond_order": 0.74, "charge": -0.92, "hydrogen_bonds_accepted": 0, "angle_from_the_leaving_atom": 107}, {"atoms": "Ga2–O4", "group": "OH₂", "length_ang": 1.935, "bond_order": 0.46, "charge": -0.73, "hydrogen_bonds_accepted": 0, "angle_from_the_leaving_atom": 105}]}, {"point": "saddle 1", "what": "Between the two ends of its descents, Ga2–Cl6 forms.", "unstable_mode_per_cm": "72i", "that_mode_mostly_changes": ["Ga2–Cl6"], "free_energy_at_25_C_kJ_per_mol": {"ωB97M-V": -14.0, "PBE0-D3(BJ)": -12.0, "r²SCAN-D4": -12.9, "LC-ωPBE-D3(BJ)": -8.4, "ωB97M-V in C-PCM": -26.5}, "energy_without_thermal_terms_by_ωB97M-V_kJ_per_mol": -77.3, "centre": "Ga2", "centre's_charge": 1.3, "centre's_neighbours": [{"atoms": "Ga2–N5", "group": "NH₃, which leaves", "length_ang": 2.02, "bond_order": 0.46, "charge": -0.78, "hydrogen_bonds_accepted": 0}, {"atoms": "Ga2–O1", "group": "OH", "length_ang": 1.83, "bond_order": 0.72, "charge": -0.93, "hydrogen_bonds_accepted": 0, "angle_from_the_leaving_atom": 101}, {"atoms": "Ga2–O3", "group": "OH", "length_ang": 1.845, "bond_order": 0.66, "charge": -0.89, "hydrogen_bonds_accepted": 1, "angle_from_the_leaving_atom": 98}, {"atoms": "Ga2–O4", "group": "OH₂", "length_ang": 1.942, "bond_order": 0.46, "charge": -0.72, "hydrogen_bonds_accepted": 0, "angle_from_the_leaving_atom": 94}, {"atoms": "Ga2–Cl6", "group": "Cl", "length_ang": 2.982, "bond_order": 0.26, "charge": -0.71, "hydrogen_bonds_accepted": 1, "angle_from_the_leaving_atom": 176}]}, {"point": "intermediate 1", "what": "an intermediate with the bond whole, and a new group other than water on the metal", "molecules": "GaH₅NO₂Cl + 4 H₂O", "free_energy_at_25_C_kJ_per_mol": {"ωB97M-V": -32.9, "PBE0-D3(BJ)": -34.7, "r²SCAN-D4": -30.1, "LC-ωPBE-D3(BJ)": -30.5, "ωB97M-V in C-PCM": -42.9}, "energy_without_thermal_terms_by_ωB97M-V_kJ_per_mol": -98.5, "centre": "Ga2", "centre's_charge": 1.23, "centre's_neighbours": [{"atoms": "Ga2–N5", "group": "NH₃, which leaves", "length_ang": 1.984, "bond_order": 0.5, "charge": -0.79, "hydrogen_bonds_accepted": 0}, {"atoms": "Ga2–O1", "group": "OH", "length_ang": 1.844, "bond_order": 0.67, "charge": -0.89, "hydrogen_bonds_accepted": 1, "angle_from_the_leaving_atom": 102}, {"atoms": "Ga2–O3", "group": "OH", "length_ang": 1.857, "bond_order": 0.62, "charge": -0.85, "hydrogen_bonds_accepted": 2, "angle_from_the_leaving_atom": 106}, {"atoms": "Ga2–Cl6", "group": "Cl", "length_ang": 2.218, "bond_order": 0.84, "charge": -0.43, "hydrogen_bonds_accepted": 0, "angle_from_the_leaving_atom": 109}]}, {"point": "saddle 2", "what": "Between the two ends of its descents, Ga2–N5 breaks.", "unstable_mode_per_cm": "139i", "that_mode_mostly_changes": ["Ga2–N5"], "free_energy_at_25_C_kJ_per_mol": {"ωB97M-V": 6.6, "PBE0-D3(BJ)": 8.2, "r²SCAN-D4": 7.7, "LC-ωPBE-D3(BJ)": 13.1, "ωB97M-V in C-PCM": -7.5}, "energy_without_thermal_terms_by_ωB97M-V_kJ_per_mol": -49.9, "centre": "Ga2", "centre's_charge": 1.2, "centre's_neighbours": [{"atoms": "Ga2–N5", "group": "NH₃, which leaves", "length_ang": 3.019, "bond_order": 0.1, "charge": -0.84, "hydrogen_bonds_accepted": 1}, {"atoms": "Ga2–O1", "group": "OH₂", "length_ang": 1.965, "bond_order": 0.44, "charge": -0.71, "hydrogen_bonds_accepted": 0, "angle_from_the_leaving_atom": 168}, {"atoms": "Ga2–O3", "group": "OH", "length_ang": 1.841, "bond_order": 0.65, "charge": -0.89, "hydrogen_bonds_accepted": 1, "angle_from_the_leaving_atom": 70}, {"atoms": "Ga2–O4", "group": "OH", "length_ang": 1.846, "bond_order": 0.65, "charge": -0.88, "hydrogen_bonds_accepted": 1, "angle_from_the_leaving_atom": 85}, {"atoms": "Ga2–Cl6", "group": "Cl", "length_ang": 2.215, "bond_order": 0.82, "charge": -0.43, "hydrogen_bonds_accepted": 0, "angle_from_the_leaving_atom": 83}]}, {"point": "the products' complex", "molecules": "GaH₃O₃Cl⁻ + NH₄⁺ + 3 H₂O", "free_energy_at_25_C_kJ_per_mol": {"ωB97M-V": -38.2, "PBE0-D3(BJ)": -40.4, "r²SCAN-D4": -38.2, "LC-ωPBE-D3(BJ)": -35.0, "ωB97M-V in C-PCM": -55.4}, "energy_without_thermal_terms_by_ωB97M-V_kJ_per_mol": -100.8, "centre": "Ga2", "centre's_charge": 1.22, "centre's_neighbours": [{"atoms": "Ga2–N5", "group": "NH₄, which leaves", "length_ang": 3.839, "bond_order": 0, "charge": -0.62, "hydrogen_bonds_accepted": 0}, {"atoms": "Ga2–O1", "group": "OH", "length_ang": 1.861, "bond_order": 0.62, "charge": -0.9, "hydrogen_bonds_accepted": 1}, {"atoms": "Ga2–O3", "group": "OH", "length_ang": 1.86, "bond_order": 0.63, "charge": -0.9, "hydrogen_bonds_accepted": 1}, {"atoms": "Ga2–O4", "group": "OH", "length_ang": 1.858, "bond_order": 0.63, "charge": -0.9, "hydrogen_bonds_accepted": 1}, {"atoms": "Ga2–Cl6", "group": "Cl", "length_ang": 2.242, "bond_order": 0.79, "charge": -0.46, "hydrogen_bonds_accepted": 0}]}], "barrier": {"at_25_C_kJ_per_mol": {"ωB97M-V": 39.4, "PBE0-D3(BJ)": 42.9, "r²SCAN-D4": 37.8, "LC-ωPBE-D3(BJ)": 43.6, "ωB97M-V in C-PCM": 35.3}, "range_over_the_methods_kJ_per_mol": 8.3, "that_range_as_percent_of_ωB97M-V's_barrier": 21, "by_ωB97M-V_it_runs": "from intermediate 1 to saddle 2", "its_parts_by_ωB97M-V_kJ_per_mol": {"energy_in_a_vacuum": 24.5, "the_continuum": 24.1, "zero_point_energy": -8.2, "thermal_enthalpy": 0.0, "minus_T_times_entropy": -0.9}, "the_same_rise_by_the_structures'_B3LYP-D4_kJ_per_mol": 46.4}, "rates": [{"celsius": 25, "barrier_by_ωB97M-V_kJ_per_mol": 39.4, "log10_of_the_rate_per_second_with_1_mol_per_L_of_etchant_with_its_parts_together": {"ωB97M-V": 5.9, "PBE0-D3(BJ)": 5.3, "r²SCAN-D4": 6.2, "LC-ωPBE-D3(BJ)": 5.2, "ωB97M-V in C-PCM": 6.6}}, {"celsius": 80, "barrier_by_ωB97M-V_kJ_per_mol": 39.5, "log10_of_the_rate_per_second_with_1_mol_per_L_of_etchant_with_its_parts_together": {"ωB97M-V": 7.0, "PBE0-D3(BJ)": 6.5, "r²SCAN-D4": 7.3, "LC-ωPBE-D3(BJ)": 6.4, "ωB97M-V in C-PCM": 7.6}}], "net_reaction": {"about": "That bond's reaction with the neutral reagent, between separate molecules in the continuum with no explicit water, each at 1 mol/L but for water, which is pure. The form of [NH2][Ga]([OH])([OH])<-[OH2] that is used has NH₃(Ga) and OH(Ga) in place of the named form's NH₂(Ga) and OH₂(Ga), since none was found that is clearly lower by ωB97M-V. Against eight measured equilibria, ωB97M-V's net reactions are 28 kJ/mol (109%) too favourable for the four in which HF replaces a borate's OH, and 6 (47%) off on average for the rest.", "smiles": "Cl + [NH2][Ga]([OH])([OH])<-[OH2] >> N + [OH][Ga]([OH])(<-[OH2])[Cl]", "free_energy_at_25_C_kJ_per_mol": {"ωB97M-V": -24.9, "PBE0-D3(BJ)": -25.2, "r²SCAN-D4": -23.7, "LC-ωPBE-D3(BJ)": -18.1, "CCSD(T)": -22.3, "ωB97M-V in C-PCM": -23.7}, "energy_without_thermal_terms_by_ωB97M-V_kJ_per_mol": -28.1}, "starts_in_the_search": 10676, "series": ["Ga(OH)₂(H₂O) bound to an element of group V, in which what changes is the group that leaves", "M(OH)₂(H₂O)–NH₂, in which what changes is the element M", "Ga(OH)₂(H₂O)–NH₂ with each etchant"], "structures_ang": {"the separate cluster": ["N -1.009 0.330 1.095", "Ga 0.373 -0.023 -0.336", "O 0.257 -1.812 -0.792", "O -0.131 1.220 -1.605", "O 2.028 0.350 0.393", "H -0.993 1.308 1.403", "H -1.960 0.133 0.764", "H -0.557 -2.003 -1.281", "H 0.431 1.177 -2.392", "H -0.851 -0.251 1.925", "H 2.411 -0.427 0.827"], "the reactants' complex": ["O -0.349 -0.100 -2.450", "Ga 0.731 0.560 -1.118", "O 2.244 1.519 -1.466", "O 1.192 -0.932 0.026", "N -0.448 1.714 -0.026", "Cl -0.942 0.520 2.984", "O -1.030 -1.889 0.932", "O -2.549 -1.092 -1.199", "O 2.065 -0.021 2.322", "H 0.107 -0.727 -3.031", "H 2.867 1.035 -2.028", "H 1.643 -0.611 0.873", "H 0.343 -1.403 0.352", "H -1.369 1.822 -0.465", "H -0.607 1.334 0.930", "H -0.055 2.655 0.084", "H -1.147 -1.201 1.628", "H -1.666 -1.643 0.212", "H -2.952 -1.810 -1.708", "H -1.785 -0.775 -1.747", "H 2.543 0.820 2.244", "H 1.164 0.225 2.649"], "saddle 1": ["O -2.324 0.986 -1.534", "Ga -0.920 0.071 -0.799", "O -0.780 -1.736 -0.449", "O 0.126 1.184 0.399", "N 0.420 0.169 -2.308", "Cl -2.960 -0.281 1.348", "O 1.770 -2.360 0.117", "O 2.496 0.174 0.681", "O -1.057 1.726 2.677", "H -3.069 0.931 -0.914", "H -1.402 -1.950 0.266", "H -0.283 1.446 1.283", "H 1.063 0.826 0.575", "H 0.111 -0.374 -3.122", "H 0.573 1.131 -2.627", "H 1.333 -0.205 -2.027", "H 2.160 -2.725 -0.692", "H 0.813 -2.190 -0.105", "H 2.318 -0.788 0.493", "H 2.855 0.203 1.581", "H -1.818 1.140 2.440", "H -1.427 2.622 2.717"], "intermediate 1": ["O 0.622 -2.032 1.014", "Ga 1.297 -0.321 1.153", "O -0.014 0.990 1.260", "O -1.453 -1.822 -0.787", "N 2.190 -0.076 -0.601", "Cl 2.807 -0.089 2.762", "O -0.416 2.317 -1.098", "O -2.588 0.201 0.788", "O -0.044 -0.093 -2.452", "H 2.650 0.837 -0.678", "H 0.101 1.590 2.013", "H -1.991 -1.160 -0.296", "H -0.710 -2.002 -0.160", "H 2.903 -0.793 -0.770", "H 1.482 -0.138 -1.363", "H -1.679 0.496 1.047", "H -0.280 1.896 -0.211", "H -1.320 2.665 -1.074", "H -2.977 -0.157 1.600", "H -0.583 -0.731 -1.924", "H 0.277 -2.364 1.856", "H -0.275 0.788 -2.078"], "saddle 2": ["O 2.034 0.201 -0.907", "Ga 0.335 -0.783 -0.978", "O 0.313 -1.419 0.749", "O -0.815 0.565 -1.494", "N -2.167 -2.401 -0.495", "Cl 0.700 -2.289 -2.562", "O 0.874 0.326 2.708", "O -0.512 2.945 -0.265", "O 1.827 2.042 0.815", "H 2.008 0.988 -0.218", "H -0.551 -1.871 0.798", "H -1.721 0.258 -1.639", "H 2.334 0.569 -1.755", "H -1.949 -3.355 -0.792", "H -2.873 -2.477 0.242", "H -2.632 -1.953 -1.289", "H 1.534 -0.087 3.284", "H 0.650 -0.365 2.025", "H -1.216 3.059 0.391", "H -0.705 2.074 -0.708", "H 1.541 1.499 1.594", "H 0.993 2.476 0.498"], "the products' complex": ["O -0.460 -0.941 -2.266", "Ga 0.138 -2.062 -0.906", "O -1.038 -1.914 0.526", "O 1.823 -1.496 -0.365", "N -1.488 0.731 1.164", "Cl 0.226 -4.183 -1.628", "O 0.913 1.411 2.570", "O 1.851 1.194 0.029", "O -0.548 1.579 -1.392", "H -2.415 0.939 1.546", "H -0.779 -2.475 1.272", "H 2.514 -1.760 -0.991", "H -1.377 -0.304 0.993", "H -0.744 1.046 1.820", "H -1.350 1.218 0.258", "H 1.892 0.213 -0.116", "H 1.342 1.382 1.673", "H 1.032 2.322 2.879", "H 1.073 1.472 -0.501", "H -0.559 0.670 -1.810", "H -1.292 -1.249 -2.657", "H -0.754 2.210 -2.097"]}, "run_times": ["search by a learned potential (OrbMol-v2) plus a model of solvation, 9 runs (11 to 22 atoms): 32 to 1,350 s each on 16 vCPUs (AMD EPYC, Intel Xeon).", "convergence of saddles, with the descents to their ends, by B3LYP-D4 in C-PCM water, in PySCF, 2 runs (22 atoms): 431 to 639 s each on 8 vCPUs (AMD EPYC, Intel Xeon).", "relaxation of the lowest candidates by B3LYP-D4 in C-PCM water, in PySCF, 3 runs (22 atoms): 207 to 354 s each on 8 vCPUs (AMD EPYC).", "vibrations by B3LYP-D4 in C-PCM water, in PySCF, 5 runs (22 atoms): 404 to 513 s each on 16 vCPUs (AMD EPYC).", "def2-TZVPD single points in PySCF, in four functionals in SMD water, and in ωB97M-V also in C-PCM and a vacuum, 10 runs (2 to 22 atoms): 9 to 567 s each on 4 vCPUs (AMD EPYC, Intel Xeon).", "relaxation of the lowest candidates by B3LYP-D4 in C-PCM water, in PySCF, 5 runs (2 to 11 atoms): 16 to 324 s each on 4 vCPUs (AMD EPYC, Intel Xeon).", "vibrations by B3LYP-D4 in C-PCM water, in PySCF, 5 runs (2 to 11 atoms): 7 to 186 s each on 4 vCPUs (AMD EPYC).", "search by a learned potential (OrbMol-v2) plus a model of solvation, 3 runs (2 to 9 atoms): 9 to 285 s each on 4 vCPUs (AMD EPYC)."]}